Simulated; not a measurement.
{"formula": "Sc2Ni2Cu", "space_group": "C2/c", "property": "plasma frequency and Fermi velocity", "method": {"name": "r²SCAN", "program": "The DFT code and BoltzTraP2 26.3.1", "known_error": "In our tests on 28 metals, its plasma frequencies missed the measured ones by 13% in the median and were mostly too high, most of all in the magnets Fe and FeSn, at 1.7 and 2.6 times the measured."}, "notes": ["BoltzTraP2 interpolated the bands from 2823 irreducible k-points. The sums over the Fermi surface are at 300 K, without spin–orbit coupling. The plasma frequency is Drude's, unscreened. All electrons are taken to have one mean free path λ, which isn't calculated. Correlations that make electrons heavier are left out."], "structure": {"cell": {"a": 8.811, "b": 4.938, "c": 7.267, "beta": 106.29}, "sites": [["Sc", "8f", 0.149, 0.1462, 0.1489], ["Ni", "8f", 0.1336, 0.363, 0.5007], ["Cu", "4e", 0, 0.6785, 0.25]], "relaxed_in": "r²SCAN", "starting_structure": "a calculated one from the Alexandria database"}, "values": {"plasma_frequency_eV": 3.03, "rms_fermi_velocity_1e5_m_per_s": 3.02, "resistivity_times_mean_free_path_1e-16_ohm_m2": 17.8, "lowest_plasma_frequency_eV": 2.09, "highest_plasma_frequency_eV": 3.96, "resistivity_times_mean_free_path_along_best_axis_1e-16_ohm_m2": 11.4, "resistivity_times_mean_free_path_along_worst_axis_1e-16_ohm_m2": 32.3}, "ground_state": {"method": "r²SCAN", "program": "dft", "energy_above_hull_meV_per_atom": 13, "magnetic_order": "none"}, "notes_on_the_results": {"notes": ["The plasma frequency is 3.96 eV at 6° from the normal to the ab plane, 2.74 along b and 2.09 at 6° from a, with a root mean square of 3.03. On their own k-mesh, these sums have 0.59 states per eV and atom at the Fermi level.", "The resistivity times λ is 11.4 × 10⁻¹⁶ Ω m² at 4° from the normal to the ab plane, 20.3 along b and 32.3 at 4° from a, with a harmonic mean of 17.8.", "The remaining notes are on the crystal's structure and ground state.", "Another structure of this formula, one from Alexandria in space group Immm, lies 13 meV per atom below the crystal."]}, "run_times": {"this_property": ["r²SCAN single point with band energies, 9 runs (10 atoms, 300 k-points): from 10 s (bands at 137 k-points) to 29 s (bands at 941 k-points) on 16 vCPUs (AMD EPYC), summing to 3.0 min.", "BoltzTraP2, band interpolation and Boltzmann transport, 4 runs (10 atoms, 7 bands): from 3 s (137 irreducible k-points) to 41 s (2,823 irreducible k-points) on 4 vCPUs (AMD EPYC), summing to 53 s.", "Together these used 52 vCPU-minutes."]}}